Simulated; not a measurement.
{"formula": "Sr3Ru2O7", "space_group": "Ccce", "property": "surface energy and work function", "of": {"face": "(1 1 0)", "termination": "O (out of SrO2), with SrO (out of SrO2) at 0.64 Å and O at 1.02 Å beneath it as cut"}, "method": {"name": "r²SCAN on a slab", "program": "dft", "known_error": "In our r²SCAN tests on four faces of Fe and Ni, work functions were 0.25 to 1.0 eV too low, and Fe's mean surface energy matched measurement; other magnets' are untested."}, "notes": ["The slab was started in the crystal's magnetic order, and no other was tried at the face.", "The surface stress is rough: in our test on one face of a metal, it went from 0.8 to 1.9 N/m with the mesh and the thickness.", "The moments are sizes, for each element's outermost atoms, however deep those lie. Each is within a sphere whose radius is about 0.4 of its atom's shortest bond, so a change in that bond at the face changes the value by that alone.", "The cut isn't flat, but goes round some atoms.", "The cut breaks 27.1 Sr–O (2.47 to 2.98 Å) and 6.8 Ru–O (1.98 Å) bonds per nm², for the two new faces together.", "The slab is bare and stoichiometric. A learned potential (PET-OMat) chose its cut and starting positions, from which r²SCAN relaxed it. A reconstruction may have been missed, and no other thickness was tried.", "The remaining notes are on the crystal's structure and ground state.", "Without a U, r²SCAN can turn an insulating oxide or halide with moments into a metal.", "r²SCAN can give a metal moments that are too large, or that the real one lacks, and can choose the wrong order."], "caution": "The crystal's structure or ground state is in some doubt; see the notes after the results.", "structure": {"origin_choice": 2, "cell": {"a": 5.531, "b": 20.583, "c": 5.531}, "sites": [["Sr", "4a", 0, 0.25, 0.25], ["Sr", "8f", 0, 0.0644, 0.25], ["Ru", "8f", 0, 0.6531, 0.25], ["O", "4b", 0, 0.25, 0.75], ["O", "8f", 0, 0.5555, 0.25], ["O", "16i", 0.2142, 0.154, 0.036]], "relaxed_in": "r²SCAN", "starting_structure": "a calculated one from the Materials Project", "slab": {"atoms": 48, "thickness_A": 10.7, "surface_cell": {"a": 5.53, "b": 10.66, "gamma": 90.0}}}, "values": {"surface_energy_J_per_m2": 1.36, "work_function_eV": 3.67, "tensile_surface_stress_averaged_over_directions_N_per_m": 0.9, "outer_atoms_move_out_from_slab_middle_A": {"O": -0.07}, "moment_within_spheres_of_topmost_atoms_μB": {"Ru": 1.08}, "their_moment_within_spheres_in_the_crystal_μB": {"Ru": 1.12}}, "ground_state": {"method": "r²SCAN", "program": "dft", "energy_above_hull_meV_per_atom": 0, "magnetic_order": "ferromagnetic", "kind_of_order_is_decided_in_this_method": false}, "notes_on_the_results": {"notes": ["The remaining notes are on the crystal's structure and ground state.", "The magnetic order is undecided, since the lowest states are too close to rank with confidence.", "The ground state leaves out spin–orbit coupling, which is strong on Ru, and can change or remove the moments, and with them the order and any gap."]}, "run_times": {"this_property": ["The learned potential PET-OMat, first guess at the structure, which DFT may not use (24 atoms): 11 s on 4 vCPUs (AMD EPYC).", "The learned potential PET-OMat, screening and relaxations of candidate slabs, 4 runs: from 91 s (at most 96 atoms, 1 face) to 7.6 min (at most 96 atoms, 12 faces) on 16 vCPUs, summing to 13 min.", "r²SCAN relaxation in a fixed cell, 3 runs (spin-polarised, cell with vacuum): from 3.9 min (24 atoms, 49 k-points, 5 steps) to 22 min (48 atoms, 28 k-points, 11 steps) on 16 vCPUs (AMD EPYC), summing to 43 min.", "r²SCAN single point, 6 runs (spin-polarised): from 96 s (24 atoms, 100 k-points, cell with vacuum) to 7.3 min (48 atoms, 60 k-points, cell with vacuum) on 16 vCPUs, summing to 27 min.", "Together these used 22 vCPU-hours.", "These runs were for 3 cuts of its faces together."]}}